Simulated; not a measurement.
{"formula": "CsMgF3", "space_group": "Pm-3m", "property": "lattice thermal conductivity", "of": {"temperature_K": 300}, "method": {"name": "the phonons' Boltzmann equation with three-phonon, four-phonon and isotope scattering, and wave-like tunnelling between branches, on forces from r²SCAN", "program": "The DFT code, phono3py 4.13 and FourPhonon 1.3, with our own scripts for the force constants", "known_error": "In our test of r²SCAN near 300 K on 7 crystals with such strongly damped phonons, it was typically a factor of 1.4 from the measured value, and mostly too low."}, "notes": ["The crystal is taken as perfectly ordered, and any mixing of its elements on one kind of site, as in a solid solution, would usually lower the conductivity, and greatly if their masses differ widely.", "The conductivity is a mean over directions, for the perfect lattice as it is at 0 K, whether or not that survives to this temperature.", "The force constants were fitted to the forces in 74 randomly displaced supercells, with Born charges found by perturbation theory with r²SCAN.", "The strongest bonds set the cubic forces' share, which says little of a loosely held atom.", "The carriers' medians are weighted by the heat that each mode carries, and that of the free path needn't be the product of the other two. These medians follow whichever modes still carry the heat, so more scattering can raise them.", "Branches are counted from the lowest at each wavevector.", "The phonons' mesh has 2,197 wavevectors, and a listed mode's share of the heat is that of all its equivalent wavevectors together. The modes nearest Γ also stand for the longer waves that the mesh misses, so their shares, and those of the lowest frequencies, depend on the mesh.", "Tunnelling between branches is in the conductivity, and is left out of the shares of the heat and of the medians.", "Wavevectors q are in the reciprocal axes of the conventional cell.", "The remaining notes are on the crystal's structure and ground state.", "A real form can lie above another if it is made at high pressure or temperature. DFT can also misrank two forms, as r²SCAN puts rutile above anatase, and hcp Co above bcc.", "The gap of a halide in r²SCAN is typically 25 to 35% too narrow, by our tests."], "caution": "Some of these results are doubtful; see the notes after them.", "structure": {"cell": {"a": 4.193}, "sites": [["Cs", "1a", 0, 0, 0], ["Mg", "1b", 0.5, 0.5, 0.5], ["F", "3c", 0, 0.5, 0.5]], "relaxed_in": "r²SCAN", "starting_structure": "a calculated one from the Materials Project"}, "values": {"conductivity_W_per_m_K": 3.8, "isotopically_pure_conductivity_W_per_m_K": 3.8, "conductivity_in_100_nm_grains_W_per_m_K": 3.0, "frequency_below_which_heat_is_carried_in_100_nm_grains_cm-1": {"50%": 79, "90%": 284}, "percent_of_heat_by_the_lowest_three_branches_in_100_nm_grains": 68, "lattice_thermal_diffusivity_mm2_per_s": 1.5, "isochoric_heat_capacity_MJ_per_m3_K": 2.52, "heat_carriers": {"median_free_path_nm": 17, "median_speed_km_per_s": 2.7, "median_lifetime_ps": 6.7, "percent_of_heat_capacity_that_carries_half_the_heat": 1.5}, "frequency_below_which_heat_is_carried_cm-1": {"50%": 67, "90%": 261}, "percent_of_heat_by_frequency_cm-1": {"0 to 50": 33, "50 to 100": 40, "100 to 150": 2, "150 to 200": 5, "200 to 250": 9, "250 to 300": 5, "300 to 350": 4, "over 350": 2}, "percent_of_heat_by_branch": {"1": 19, "2": 33, "3": 24, "4": 2, "5": 2, "6": 3, "7 to 15": 18}, "modes_that_carry_the_most_heat": [{"branch": 2, "at": "q = (1/13, 0, 0)", "equivalent_wavevectors": 6, "frequency_cm-1": 21, "speed_km_per_s": 3.3, "lifetime_ps": 58, "percent_of_heat": 5.2}, {"branch": 1, "at": "q = (1/13, 0, 0)", "equivalent_wavevectors": 6, "frequency_cm-1": 21, "speed_km_per_s": 3.3, "lifetime_ps": 58, "percent_of_heat": 5.2}, {"branch": 2, "at": "q = (1/13, 1/13, 0)", "equivalent_wavevectors": 12, "frequency_cm-1": 29, "speed_km_per_s": 3.2, "lifetime_ps": 34, "percent_of_heat": 5.0}, {"branch": 3, "at": "q = (1/13, 1/13, 0)", "equivalent_wavevectors": 12, "frequency_cm-1": 45, "speed_km_per_s": 4.9, "lifetime_ps": 13, "percent_of_heat": 4.4}, {"branch": 2, "at": "q = (2/13, 1/13, 0)", "equivalent_wavevectors": 24, "frequency_cm-1": 45, "speed_km_per_s": 3.0, "lifetime_ps": 17, "percent_of_heat": 3.4}, {"branch": 3, "at": "q = (2/13, 1/13, 1/13)", "equivalent_wavevectors": 24, "frequency_cm-1": 74, "speed_km_per_s": 4.1, "lifetime_ps": 8.0, "percent_of_heat": 2.9}, {"branch": 3, "at": "q = (2/13, 1/13, 0)", "equivalent_wavevectors": 24, "frequency_cm-1": 67, "speed_km_per_s": 4.3, "lifetime_ps": 6.9, "percent_of_heat": 2.8}, {"branch": 3, "at": "q = (1/13, 1/13, 1/13)", "equivalent_wavevectors": 8, "frequency_cm-1": 56, "speed_km_per_s": 4.9, "lifetime_ps": 14, "percent_of_heat": 2.8}], "heat_capacity_weighted_anharmonic_linewidth_percent_of_frequency": 4.7, "cubic_forces_at_classical_thermal_displacements_percent_of_harmonic": 19, "four_phonon_percent_of_heat_carrying_phonons_scattering": 9, "tunnelling_percent_of_conductivity": 9}, "ground_state": {"method": "r²SCAN", "program": "dft", "energy_above_hull_meV_per_atom": 48, "magnetic_order": "none"}, "notes_on_the_results": {"notes": ["The conductivity would be 11% higher without four-phonon scattering, and 2% lower in the relaxation-time approximation.", "Our own correction for the longest sound waves, which phono3py's mesh samples poorly, gives 9% of the conductivity.", "The grains' walls are taken to scatter every phonon. The conductivity in grains includes 0.34 W/(m K) of tunnelling, which was calculated again with the walls' scattering added to the modes' widths.", "Tunnelling isn't calculated again for the mean values without four-phonon scattering and with one isotope of each element, but is held at 0.34 W/(m K).", "By the fitted force constants, the lowest optical mode at Γ is 158 cm⁻¹, with 44% of its kinetic energy on F, 37% on Cs and 19% on Mg; and the lowest mode of the waves that double the cell, at M, is 87 cm⁻¹, with 89% of its kinetic energy on Cs. A mode can be low because its atoms are heavy, so these shares needn't show which atom is held most loosely.", "At 300 K its phonons are strongly damped. Heat then also shifts their frequencies, which is left out, and can change the value by a third or more.", "A separate calculation of its harmonic spectrum, by frozen waves, found no imaginary mode at its own wavevectors.", "The remaining notes are on the crystal's structure and ground state.", "Another structure of this formula, one from Alexandria in space group R-3m, lies 47 meV per atom below the crystal."]}, "run_times": {"this_property": ["Drawing of randomly displaced supercells: 1 s on 4 vCPUs (AMD EPYC).", "r²SCAN single point, 78 runs: from 4 s (20 atoms, 2×2×2 k-mesh) to 17 s (30 atoms, 18 k-points) on 4 vCPUs (AMD EPYC), summing to 11 min.", "r²SCAN DFPT permittivity and Born charges with their ground state (5 atoms, 128 k-points, further k-points of its own for the field's response): 6 s on 4 vCPUs (AMD EPYC).", "phono3py and FourPhonon, phonon Boltzmann transport with three-phonon scattering and randomly sampled four-phonon processes, after a fit of force constants to given forces (5 atoms, 2,197 three-phonon q-points): 74 s on 16 vCPUs (AMD EPYC).", "Together these used 62 vCPU-minutes."]}}